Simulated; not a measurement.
{"material": "YZn on β-Ga₂O₃(001)", "family": "contacts to zinc oxide and gallium oxide", "design": {"semiconductor": "beta-Ga2O3", "face": "(001)", "contact": "YZn"}, "name": "YZn on β-Ga₂O₃(001)", "semiconductor": "beta-Ga2O3", "semiconductor_face": "(001)", "contact": "YZn", "contact_structure": "relaxed from COD 1541248", "contact_space_group": "Pm-3m", "spin": "none, so any magnetic order is left out", "terminating_element": null, "segregated_element": null, "method": "Periodic cells of alternating semiconductor and contact, each with two interfaces and its own orientation of the contact, which takes the strain. The learned potential PET-MAD chose each cell's endings and arrangement. The DFT code then relaxed all but the semiconductor's middle in r²SCAN (PAW, 480 eV). A barrier joins r²SCAN's Fermi level to the bulk's HSE06 band edges through the electrostatic potential in that middle. It and the interface energy are means of the cell's two interfaces. The interface energy is against the bulk semiconductor and the strained contact, whose strain energy is the learned potential's, at the chemical potentials given, which are in the middle of any range that is left free, and against the pure element for any added atoms. That with no reservoir has each cell at the potentials that favour it least, of those that the two crystals allow. A relaxation has settled once its forces are under 0.12 eV/Å and the next step promises under 0.03 eV, or once they are under 0.35 eV/Å and two steps have gained under 0.03 eV.", "check_against_measurements": {"summary": "This method failed its comparison with measurements on such contacts. Against published electron barriers of 28 contacts on ZnO and β-Ga₂O₃, it was 0.57 eV off (root mean square), and 0.28 eV too low on average. The difference between two contacts was 0.75 eV off, which is worse than the 0.25 eV of predicting none, as it makes barriers vary with the metal far more than measured ones do. Compounds and interface energies are unchecked. That comparison came before the search was made to favour stoichiometric faces, and a rerun of most of its cases was still worse than predicting none. The calculated gaps of ZnO and β-Ga₂O₃ are only 2.50 and 4.19 eV, against a measured 3.35 (as quoted in Allen's thesis, University of Canterbury, 2008) and 4.88 (as quoted by Mock et al., Physical Review B 96, 245205, 2017), so hole barriers are probably too low. So these values are this method's, and aren't known to be a real contact's.", "properties": {}}, "notes": ["every interface is clean and at 0 K; the search lets the outer 3 to 4 Å of each crystal mix, which for a reactive metal can take up most or all of the contact, as that may be only 11 Å thick", "the search is short and can miss the lowest arrangement, and the barriers have no image lowering or band bending", "the k-mesh is shifted to leave out the zone's centre, so states at a band's very edge aren't sampled; a negative barrier means that the Fermi level lies in the band, and its size is rough", "in choosing the cells, any more or less O than a stoichiometric face has was priced at whichever end of the semiconductor's range of chemical potentials favours it least"], "caution": "Some of these results are doubtful; see the notes after them.", "electron_barrier_eV": -0.13, "hole_barrier_eV": 4.32, "hse06_band_gap_eV": 4.19, "interface_energy_J_per_m2": -2.88, "interface_energy_with_no_reservoir_J_per_m2": -1.64, "values_are": "means over the cells", "cells_without_a_result": 0, "barrier_standard_error_eV": 0.27, "barrier_standard_error_is": "from the 0.27 eV by which such a contact's cells usually scatter", "chemical_potentials_against_the_elements_eV": {"Ga": -2.61, "O": -1.74, "Y": -0.41, "Zn": -0.41}, "cells": [{"contact_face": "(110)", "contact_strains_percent": [5.4, -1.7], "area_angstrom2": 74.5, "formula": "Ga64O101Y27Zn20", "electron_barrier_eV": -0.13, "hole_barrier_eV": 4.32, "interface_energy_J_per_m2": -2.88, "rough_electron_barriers_at_the_semiconductors_upper_and_lower_faces_from_the_field_in_its_middle_eV": [-0.04, -0.22], "k_mesh": [4, 2, 1], "largest_force_eV_per_angstrom": 0.066, "relaxation_settled": true, "thickest_mixed_layer_angstrom": 4.1, "contact_atoms": 47, "contact_atoms_over_3.6_angstrom_from_the_semiconductors": 21, "structure_from_the_learned_potential": {"lattice_angstrom": [[-1.519, 6.128, 0.0], [-12.153, 0.0, 0.0], [-4.511, 2.905, 38.927]], "species": ["Zn", "Y", "Zn", "Y", "Zn", "Y", "Y", "Zn", "Zn", "Ga", "Zn", "Ga", "Y", "Y", "Y", "Ga", "O", "O", "Ga", "O", "O", "Y", "O", "O", "Y", "Ga", "O", "O", "Y", "Ga", "Ga", "Ga", "O", "O", "O", "O", "O", "O", "O", "O", "Ga", "Ga", "Ga", "Ga", "O", "O", "O", "O", "Ga", "Ga", "Ga", "Ga", "O", "O", "O", "O", "O", "O", "O", "O", "Ga", "Ga", "Ga", "Ga", "O", "O", "O", "O", "Ga", "Ga", "Ga", "Ga", "O", "O", "O", "O", "O", "O", "O", "O", "Ga", "Ga", "Ga", "Ga", "O", "O", "O", "O", "Ga", "Ga", "Ga", "Ga", "O", "O", "O", "O", "O", "O", "O", "O", "Ga", "Ga", "Ga", "Ga", "O", "O", "O", "O", "Ga", "Ga", "Ga", "Ga", "O", "O", "O", "O", "O", "O", "O", "O", "Ga", "Ga", "Ga", "Ga", "O", "O", "O", "O", "Ga", "Ga", "Ga", "Ga", "O", "O", "O", "O", "O", "O", "O", "O", "Ga", "Ga", "Ga", "Ga", "O", "O", "O", "O", "Ga", "Ga", "Ga", "Ga", "O", "O", "O", "O", "O", "O", "O", "O", "Ga", "Ga", "Ga", "O", "Ga", "O", "O", "Ga", "O", "Ga", "Ga", "Ga", "O", "O", "O", "O", "O", "O", "O", "Y", "Y", "Y", "Y", "Y", "O", "O", "Zn", "Zn", "Zn", "Y", "Y", "Y", "Y", "Zn", "Zn", "Zn", "Zn", "Zn", "Zn", "Zn", "Y", "Y", "Y", "Y", "Zn", "Zn", "Zn", "Zn", "Y", "Y", "Y", "Y"], "cartesian_positions_angstrom": [[-5.855, 3.458, -16.235], [-5.077, 0.477, -15.93], [-9.028, 4.806, -15.833], [-11.953, 3.917, -15.848], [-2.113, 1.84, -15.666], [-3.18, 4.911, -15.738], [-8.416, 1.816, -15.428], [-11.333, 0.791, -15.447], [-4.114, 2.618, -14.08], [-2.903, 0.29, -13.695], [-6.282, 1.235, -13.377], [-10.706, 2.685, -13.681], [-6.588, 4.242, -13.396], [-10.101, 5.42, -12.949], [-11.96, 0.379, -12.398], [-8.706, 2.329, -12.278], [-8.532, 4.33, -11.951], [-1.783, 4.593, -11.64], [-3.792, 1.022, -11.566], [-6.067, 3.897, -11.233], [-11.493, 5.826, -11.264], [-3.856, 4.342, -11.037], [-5.731, 0.558, -11.099], [-12.31, 1.58, -10.568], [-12.257, 3.816, -10.506], [-7.454, 4.957, -10.556], [-8.347, 1.843, -10.473], [-3.972, 2.396, -10.268], [-6.178, 2.202, -9.622], [-9.09, 0.424, -9.538], [-3.067, 0.434, -9.285], [-12.19, 0.502, -9.132], [-10.696, 4.711, -8.926], [-1.431, 4.774, -8.893], [-7.533, 4.403, -8.84], [-4.526, 4.633, -8.752], [-7.6, 0.613, -8.217], [-10.56, 0.746, -8.225], [-4.57, 0.634, -8.134], [-1.539, 0.645, -8.023], [-9.073, 4.837, -7.566], [-6.098, 4.864, -7.462], [-12.106, 4.843, -7.438], [-3.098, 4.76, -7.4], [-12.151, 2.884, -7.385], [-6.078, 2.81, -7.319], [-3.036, 2.88, -7.196], [-9.081, 2.925, -7.22], [-7.629, 1.866, -6.808], [-4.541, 1.899, -6.78], [-10.604, 2.046, -6.813], [-1.503, 2.029, -6.743], [-1.51, 5.126, -6.314], [-10.613, 5.146, -6.308], [-7.599, 5.164, -6.306], [-4.589, 5.174, -6.26], [-10.645, 1.502, -5.087], [-7.599, 1.471, -5.051], [-4.558, 1.484, -5.034], [-1.505, 1.486, -5.038], [-1.519, 4.751, -4.484], [-10.634, 4.751, -4.484], [-7.596, 4.751, -4.484], [-4.557, 4.751, -4.484], [-12.153, 3.757, -4.196], [-9.115, 3.757, -4.196], [-6.076, 3.757, -4.196], [-3.038, 3.757, -4.196], [-12.153, 1.848, -3.866], [-9.115, 1.848, -3.866], [-6.076, 1.848, -3.866], [-3.038, 1.848, -3.866], [-1.519, 6.085, -3.178], [-10.634, 6.085, -3.178], [-7.596, 6.085, -3.178], [-4.557, 6.085, -3.178], [-10.634, 2.013, -2.462], [-7.596, 2.013, -2.462], [-4.557, 2.013, -2.462], [-1.519, 2.013, -2.462], [-10.634, 0.123, -1.775], [-7.596, 0.123, -1.775], [-4.557, 0.123, -1.775], [-1.519, 0.123, -1.775], [-12.153, 4.341, -1.445], [-9.115, 4.341, -1.445], [-6.076, 4.341, -1.445], [-3.038, 4.341, -1.445], [-10.634, 3.348, -1.156], [-7.596, 3.348, -1.156], [-4.557, 3.348, -1.156], [-1.519, 3.348, -1.156], [-12.153, 0.476, -0.616], [-9.115, 0.476, -0.616], [-6.076, 0.476, -0.616], [-3.038, 0.476, -0.616], [-10.634, 2.88, 0.616], [-7.596, 2.88, 0.616], [-4.557, 2.88, 0.616], [-1.519, 2.88, 0.616], [-12.153, 0.008, 1.156], [-9.115, 0.008, 1.156], [-6.076, 0.008, 1.156], [-3.038, 0.008, 1.156], [-12.153, 5.143, 1.445], [-9.115, 5.143, 1.445], [-6.076, 5.143, 1.445], [-3.038, 5.143, 1.445], [-12.153, 3.233, 1.775], [-9.115, 3.233, 1.775], [-6.076, 3.233, 1.775], [-3.038, 3.233, 1.775], [-12.153, 1.343, 2.462], [-9.115, 1.343, 2.462], [-6.076, 1.343, 2.462], [-3.038, 1.343, 2.462], [-10.634, 3.399, 3.178], [-7.596, 3.399, 3.178], [-4.557, 3.399, 3.178], [-1.519, 3.399, 3.178], [-10.634, 1.509, 3.866], [-7.596, 1.509, 3.866], [-4.557, 1.509, 3.866], [-1.519, 1.509, 3.866], [-12.153, 5.727, 4.196], [-9.115, 5.727, 4.196], [-6.076, 5.727, 4.196], [-3.038, 5.727, 4.196], [-10.634, 4.734, 4.484], [-7.596, 4.734, 4.484], [-4.557, 4.734, 4.484], [-1.519, 4.734, 4.484], [-12.156, 1.865, 5.05], [-9.104, 1.89, 5.047], [-6.076, 1.865, 5.071], [-3.046, 1.874, 5.053], [-10.623, 4.272, 6.274], [-7.602, 4.283, 6.29], [-4.559, 4.268, 6.282], [-1.522, 4.256, 6.257], [-9.101, 1.409, 6.793], [-12.156, 1.367, 6.798], [-3.051, 1.417, 6.805], [-6.068, 1.422, 6.837], [-10.611, 0.401, 7.078], [-1.544, 0.407, 7.166], [-4.557, 0.406, 7.197], [-7.59, 0.427, 7.206], [-6.07, 4.598, 7.4], [-12.155, 4.631, 7.378], [-3.023, 4.619, 7.389], [-9.129, 4.634, 7.404], [-12.129, 2.744, 8.083], [-3.053, 2.759, 8.142], [-9.095, 2.738, 8.157], [-6.106, 2.755, 8.189], [-1.491, 4.813, 8.794], [-4.579, 4.746, 8.903], [-10.589, 4.717, 8.877], [-7.62, 4.818, 8.904], [-1.49, 2.988, 9.367], [-7.624, 2.976, 9.51], [-10.632, 2.797, 9.489], [-10.671, 0.926, 9.701], [-4.506, 2.976, 9.736], [-1.479, 1.11, 9.818], [-4.529, 1.082, 9.877], [-2.988, 0.094, 9.96], [-7.642, 1.049, 9.926], [-10.706, 6.107, 10.049], [-6.056, 0.098, 10.067], [-13.609, 5.978, 10.354], [-12.073, 3.088, 10.778], [-2.885, 3.212, 10.882], [-6.215, 3.177, 10.918], [-9.162, 3.012, 10.972], [-4.339, 5.798, 11.774], [-10.598, 5.88, 11.904], [-7.666, 6.06, 11.923], [-1.45, 1.756, 12.034], [-7.711, 1.523, 12.219], [-6.119, 4.724, 12.541], [-10.8, 3.818, 12.462], [-2.54, 4.798, 12.815], [-0.847, 3.503, 13.309], [-0.148, 0.794, 13.731], [-4.213, 2.136, 13.936], [-4.628, 6.227, 14.737], [-8.328, 2.92, 14.903], [-10.562, 0.603, 15.008], [-1.322, 2.436, 15.262], [-8.348, 6.046, 15.648], [-5.472, 3.814, 15.889], [-10.695, 3.961, 15.656], [-4.273, 1.141, 16.538], [-2.676, 5.168, 15.995], [-11.743, 1.61, 17.656], [-3.277, 3.181, 18.038], [-6.594, 5.21, 18.248], [-10.186, 6.318, 18.078], [-3.717, 6.339, 18.419], [-6.162, 1.945, 18.513], [-9.205, 3.298, 17.983], [-12.656, 4.616, 17.952], [-2.397, 5.685, 21.074], [-4.234, 0.984, 20.494], [-7.845, 2.412, 20.832], [-11.104, 4.279, 20.588], [-4.969, 4.05, 20.797], [-8.335, 5.477, 20.627], [-10.536, 1.03, 20.425], [-1.575, 2.773, 20.668]]}, "structure_relaxed_in_r2scan": {"lattice_angstrom": [[-1.519, 6.128, 0.0], [-12.153, 0.0, 0.0], [-4.551, 2.883, 38.881]], "species": ["Zn", "Y", "Zn", "Y", "Zn", "Y", "Y", "Zn", "Zn", "Ga", "Zn", "Ga", "Y", "Y", "Y", "Ga", "O", "O", "Ga", "O", "O", "Y", "O", "O", "Y", "Ga", "O", "O", "Y", "Ga", "Ga", "Ga", "O", "O", "O", "O", "O", "O", "O", "O", "Ga", "Ga", "Ga", "Ga", "O", "O", "O", "O", "Ga", "Ga", "Ga", "Ga", "O", "O", "O", "O", "O", "O", "O", "O", "Ga", "Ga", "Ga", "Ga", "O", "O", "O", "O", "Ga", "Ga", "Ga", "Ga", "O", "O", "O", "O", "O", "O", "O", "O", "Ga", "Ga", "Ga", "Ga", "O", "O", "O", "O", "Ga", "Ga", "Ga", "Ga", "O", "O", "O", "O", "O", "O", "O", "O", "Ga", "Ga", "Ga", "Ga", "O", "O", "O", "O", "Ga", "Ga", "Ga", "Ga", "O", "O", "O", "O", "O", "O", "O", "O", "Ga", "Ga", "Ga", "Ga", "O", "O", "O", "O", "Ga", "Ga", "Ga", "Ga", "O", "O", "O", "O", "O", "O", "O", "O", "Ga", "Ga", "Ga", "Ga", "O", "O", "O", "O", "Ga", "Ga", "Ga", "Ga", "O", "O", "O", "O", "O", "O", "O", "O", "Ga", "Ga", "Ga", "O", "Ga", "O", "O", "Ga", "O", "Ga", "Ga", "Ga", "O", "O", "O", "O", "O", "O", "O", "Y", "Y", "Y", "Y", "Y", "O", "O", "Zn", "Zn", "Zn", "Y", "Y", "Y", "Y", "Zn", "Zn", "Zn", "Zn", "Zn", "Zn", "Zn", "Y", "Y", "Y", "Y", "Zn", "Zn", "Zn", "Zn", "Y", "Y", "Y", "Y"], "cartesian_positions_angstrom": [[-5.748, 3.436, -16.055], [-5.03, 0.43, -15.829], [-9.065, 4.872, -15.868], [-11.896, 3.79, -15.882], [-2.129, 1.774, -15.448], [-3.032, 4.918, -15.727], [-8.358, 1.869, -15.549], [-11.157, 0.613, -15.391], [-4.131, 2.808, -14.007], [-2.822, 0.04, -13.61], [-6.433, 1.319, -13.437], [-10.669, 2.621, -13.704], [-6.581, 4.288, -13.255], [-10.124, 5.384, -12.994], [-11.989, 0.361, -12.412], [-8.72, 2.334, -12.225], [-8.541, 4.348, -11.908], [-1.777, 4.622, -11.516], [-4.132, 1.285, -12.012], [-6.068, 3.908, -11.105], [-11.436, 5.787, -11.241], [-3.851, 4.344, -10.946], [-5.769, 0.567, -11.019], [-12.21, 1.591, -10.568], [-12.236, 3.815, -10.485], [-7.484, 4.968, -10.498], [-8.352, 1.863, -10.409], [-3.904, 2.272, -10.295], [-6.175, 2.203, -9.573], [-9.105, 0.421, -9.538], [-3.072, 0.669, -9.524], [-12.252, 0.471, -9.164], [-10.702, 4.722, -8.871], [-1.44, 4.756, -8.834], [-7.571, 4.426, -8.775], [-4.575, 4.48, -8.707], [-7.625, 0.618, -8.172], [-10.598, 0.743, -8.221], [-4.518, 0.655, -8.163], [-1.525, 0.645, -7.975], [-9.073, 4.848, -7.543], [-6.07, 4.906, -7.509], [-12.122, 4.871, -7.416], [-3.131, 4.786, -7.429], [-12.152, 2.919, -7.286], [-6.096, 2.792, -7.246], [-3.029, 2.907, -7.093], [-9.097, 2.939, -7.128], [-7.64, 1.868, -6.787], [-4.534, 1.89, -6.791], [-10.618, 2.021, -6.822], [-1.502, 2.012, -6.73], [-1.517, 5.161, -6.277], [-10.62, 5.191, -6.272], [-7.58, 5.19, -6.282], [-4.592, 5.214, -6.233], [-10.645, 1.513, -5.057], [-7.602, 1.478, -5.012], [-4.558, 1.5, -5.013], [-1.505, 1.499, -4.996], [-1.519, 4.751, -4.484], [-10.634, 4.751, -4.484], [-7.596, 4.751, -4.484], [-4.557, 4.751, -4.484], [-12.153, 3.757, -4.196], [-9.115, 3.757, -4.196], [-6.076, 3.757, -4.196], [-3.038, 3.757, -4.196], [-12.153, 1.848, -3.866], [-9.115, 1.848, -3.866], [-6.076, 1.848, -3.866], [-3.038, 1.848, -3.866], [-1.519, 6.085, -3.178], [-10.634, 6.085, -3.178], [-7.596, 6.085, -3.178], [-4.557, 6.085, -3.178], [-10.634, 2.013, -2.462], [-7.596, 2.013, -2.462], [-4.557, 2.013, -2.462], [-1.519, 2.013, -2.462], [-10.634, 0.123, -1.775], [-7.596, 0.123, -1.775], [-4.557, 0.123, -1.775], [-1.519, 0.123, -1.775], [-12.153, 4.341, -1.445], [-9.115, 4.341, -1.445], [-6.076, 4.341, -1.445], [-3.038, 4.341, -1.445], [-10.634, 3.348, -1.156], [-7.596, 3.348, -1.156], [-4.557, 3.348, -1.156], [-1.519, 3.348, -1.156], [-12.153, 0.476, -0.616], [-9.115, 0.476, -0.616], [-6.076, 0.476, -0.616], [-3.038, 0.476, -0.616], [-10.634, 2.88, 0.616], [-7.596, 2.88, 0.616], [-4.557, 2.88, 0.616], [-1.519, 2.88, 0.616], [-12.153, 0.008, 1.156], [-9.115, 0.008, 1.156], [-6.076, 0.008, 1.156], [-3.038, 0.008, 1.156], [-12.153, 5.143, 1.445], [-9.115, 5.143, 1.445], [-6.076, 5.143, 1.445], [-3.038, 5.143, 1.445], [-12.153, 3.233, 1.775], [-9.115, 3.233, 1.775], [-6.076, 3.233, 1.775], [-3.038, 3.233, 1.775], [-12.153, 1.343, 2.462], [-9.115, 1.343, 2.462], [-6.076, 1.343, 2.462], [-3.038, 1.343, 2.462], [-10.634, 3.399, 3.178], [-7.596, 3.399, 3.178], [-4.557, 3.399, 3.178], [-1.519, 3.399, 3.178], [-10.634, 1.509, 3.866], [-7.596, 1.509, 3.866], [-4.557, 1.509, 3.866], [-1.519, 1.509, 3.866], [-12.153, 5.727, 4.196], [-9.115, 5.727, 4.196], [-6.076, 5.727, 4.196], [-3.038, 5.727, 4.196], [-10.634, 4.734, 4.484], [-7.596, 4.734, 4.484], [-4.557, 4.734, 4.484], [-1.519, 4.734, 4.484], [-12.156, 1.845, 5.03], [-9.105, 1.874, 5.024], [-6.075, 1.852, 5.044], [-3.043, 1.854, 5.028], [-10.617, 4.26, 6.248], [-7.596, 4.278, 6.265], [-4.553, 4.258, 6.259], [-1.511, 4.254, 6.235], [-9.099, 1.411, 6.798], [-12.15, 1.36, 6.81], [-3.042, 1.409, 6.809], [-6.066, 1.421, 6.838], [-10.604, 0.387, 7.021], [-1.535, 0.384, 7.108], [-4.554, 0.392, 7.126], [-7.588, 0.413, 7.139], [-6.062, 4.583, 7.409], [-12.144, 4.618, 7.39], [-3.014, 4.593, 7.404], [-9.12, 4.62, 7.404], [-12.116, 2.74, 8.06], [-3.01, 2.75, 8.101], [-9.086, 2.743, 8.125], [-6.122, 2.756, 8.147], [-1.477, 4.807, 8.77], [-4.556, 4.738, 8.865], [-10.585, 4.732, 8.826], [-7.606, 4.829, 8.862], [-1.466, 2.978, 9.398], [-7.611, 2.992, 9.542], [-10.603, 2.803, 9.515], [-10.657, 0.927, 9.667], [-4.492, 2.987, 9.806], [-1.449, 1.089, 9.815], [-4.498, 1.08, 9.811], [-2.96, 0.078, 9.963], [-7.61, 1.067, 9.898], [-10.674, 6.127, 10.012], [-6.034, 0.111, 10.044], [-13.593, 5.977, 10.358], [-12.058, 3.101, 10.746], [-2.858, 3.191, 10.826], [-6.159, 3.23, 10.874], [-9.133, 3.028, 10.898], [-4.303, 5.757, 11.748], [-10.575, 5.863, 11.83], [-7.637, 6.073, 11.871], [-1.475, 1.756, 12.081], [-7.709, 1.473, 12.275], [-6.102, 4.781, 12.598], [-10.824, 3.851, 12.513], [-2.541, 4.82, 12.96], [-0.821, 3.504, 13.27], [-0.166, 0.798, 13.729], [-4.092, 2.215, 14.011], [-4.603, 6.226, 14.83], [-8.47, 2.959, 14.878], [-10.654, 0.619, 15.102], [-1.285, 2.451, 15.271], [-8.534, 6.07, 15.77], [-5.65, 3.818, 15.869], [-10.764, 4.038, 15.694], [-4.472, 1.185, 16.44], [-2.74, 4.975, 15.979], [-11.954, 1.662, 17.905], [-3.326, 3.183, 17.974], [-6.752, 5.229, 18.262], [-10.132, 6.181, 18.301], [-3.921, 6.308, 18.266], [-6.235, 1.981, 18.533], [-9.318, 3.198, 18.095], [-12.738, 4.747, 17.994], [-2.347, 5.636, 20.786], [-4.266, 0.947, 20.449], [-7.808, 2.382, 20.897], [-11.097, 4.262, 20.623], [-4.939, 4.016, 20.795], [-8.289, 5.394, 20.73], [-10.437, 1.004, 20.56], [-1.529, 2.636, 20.56]]}}], "notes_on_the_results": {"notes": ["in cell 1 one or more of the contact's atoms have at least four O neighbours, as in their oxide, which the mixed layer's thickness can miss; the barrier is that of this reacted interface", "at electron barriers under 0.31 eV the Fermi level is inside r²SCAN's own conduction band, whose electrons may hold the barrier up", "in its cell the two crystals have mixed, so the interface isn't abrupt: the barrier there is that of the mixed layer found, and not of the contact's own crystal and face, and the interface energy includes the heat of that reaction, as far as this thin cell and short search let it go", "the search could add or remove atoms at the chemical potentials given, as if from a reservoir, and the interface energy includes what that gained; had the two crystals been their only source, with pure elements left over, the same cells would give −1.64 J/m², or less if those elements reacted in turn", "the valence edge is the highest level on the k-mesh, without spin–orbit coupling, so the gap and the hole barrier may be a little over this method's converged values"]}, "run_times": ["structure search with the learned potential PET-MAD (212 atoms): 704 s on 16 vCPUs (AMD EPYC).", "r²SCAN relaxation (212 atoms): 501 s on 16 vCPUs (Intel Xeon).", "r²SCAN single point (212 atoms): 1,050 s on 16 vCPUs (Intel Xeon)."]}